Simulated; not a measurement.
{"formula": "Sc3CSbN", "space_group": "P-3m1", "property": "Mössbauer parameters", "of": {"nucleus": "121Sb"}, "method": {"name": "r²SCAN", "program": "dft", "known_error": "In our tests its isomer shifts missed 16 measured ones by 0.5 mm/s on average, and its quadrupole couplings missed 83 measured ones of various elements, three of them Sb's, by 10% in the median."}, "notes": ["The parameters are for atoms at rest. Velocities are for the γ ray of 37.13 keV. The coupling is eQVzz, for the ground level's tabulated quadrupole moment Q of −543 mb (Stone, IAEA, INDC(NDS)-0833, 2021).", "The isomer shift is against InSb, from the density at the nucleus by a straight line that is fitted to the measured shifts of 16 sites. In our tests that line put InSb itself at +0.47 mm/s, and not at zero. How well it ranks similar crystals hasn't been tested.", "Spin–orbit coupling is left out, which can move the gradients at and beside Sb. In our tests it moved some heavy elements' by next to nothing, and Bi's in Bi₂Se₃ by over half."], "values": {"sites": {"Sb": {"isomer_shift_mm_per_s": -1.02, "quadrupole_coupling_mm_per_s": 16.12, "Vzz_1e21_V_per_m2": -36.8, "asymmetry": 0, "Vzz_axis": "along c"}}}, "structure": {"cell": {"a": 3.332, "c": 19.679}, "sites": [["Sc", "1a", 0, 0, 0], ["Sc", "1b", 0, 0, 0.5], ["Sc", "2d", "1/3", "2/3", 0.1235], ["Sc", "2d", "1/3", "2/3", 0.3733], ["C", "2d", "1/3", "2/3", 0.5736], ["Sb", "2c", 0, 0, 0.2425], ["N", "2d", "1/3", "2/3", 0.9329]], "relaxed_in": "r²SCAN", "starting_structure": "a calculated one from the Open Quantum Materials Database"}, "ground_state": {"method": "r²SCAN", "program": "dft", "energy_above_hull_meV_per_atom": 93, "magnetic_order": "none"}, "notes_on_the_results": {"notes": ["By Löwdin's projections, Sb's valence shell holds 1.70 s and 3.62 p electrons, of which the p orbital along the axis of Vzz holds 1.47 electrons, and the two across it 1.07 each on average. These counts move charge from anions to cations, so they compare only between sites with like neighbours, and to about 0.03 electron. In our tests such counts followed large changes of a gradient, but not always those of about 10%. In a few test crystals an s electron was worth about −19 mm/s of shift, and a p electron +1."]}, "run_times": {"this_property": ["r²SCAN single point with electric field gradients (12 atoms, 1,444 k-points): 9 s on 16 vCPUs (AMD EPYC).", "r²SCAN single point with electric field gradients (12 atoms, 450 k-points): 13 s on 4 vCPUs (AMD EPYC).", "r²SCAN single point (12 atoms, 450 k-points): 26 s on 4 vCPUs (AMD EPYC).", "Together these used 5.0 vCPU-minutes."]}}